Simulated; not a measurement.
{"conductor": "NiAl (CsCl type)", "boundary": "Σ5 (210)[001] symmetric tilt boundary", "disorientation_deg": 36.9, "guest": "Cu in place of Al", "series": ["The resistance that guests add to the Σ5 (210)[001] symmetric tilt boundary of NiAl (CsCl type)", "The resistance that Cu adds to conductors' grain boundaries"], "method": "Landauer transmission at zero bias between two semi-infinite perfect crystals, from plane-wave PAW DFT in our DFT code, in r²SCAN, PBEsol and LAK (the meta-GGA of Lebeda, Aschebrock and Kümmel), all on one structure. The junction's potential comes from a slab of 78 atoms, with about 15 Å or more of each crystal, k-points that span 38 Å or more, a Gaussian smearing of 0.1 eV and no search for lower electronic states. Each crystal's potential comes from a bulk run of its own. The plane waves fade out smoothly around 480 eV in r²SCAN, 360 eV in PBEsol and 570 eV in LAK. The conductance per area, G, is averaged over the electrons' energies at 300 K, with the atoms at rest, and is summed over 1,182 inequivalent k-points in r²SCAN, which the program refined. With G₁ and G₂ the perfect crystals' ballistic conductances, the specific resistance is 1/G − (1/G₁ + 1/G₂)/2, a formula that takes the arriving electrons' directions to be randomised. 1 fΩ m² is 10⁻¹⁵ Ω m². Those sizes and methods are of the cell with 5.45 guests per nm². The clean boundary has the same cutoffs, in its own repeat.", "structure_found_by": "The clean boundary is flat, ordered and at 0 K. 932 trials on interatomic potentials, ranked by the learned potential PET-MAD, proposed its forms, at the crystal's own composition. r²SCAN relaxed the best in a periodic bicrystal, whose boundaries are about 14 Å apart, and this is the lowest that ended soundly, or the simplest that ties with it. It was then set between two perfect crystals at r²SCAN's lattice, which were held at the offset of that bicrystal's grains, and r²SCAN relaxed the 21 Å between them again, in a slab with about 7 Å or more of each. At 1.36 guests per nm², a learned potential proposed the guest's sites, r²SCAN relaxed 6 of them, and the lowest sound one was taken. Each denser cell starts from that site in a smaller repeat, with no new search, so it needn't be the lowest form at its coverage, and whether it would form wasn't calculated. Every cell was relaxed as a bicrystal with guests at one of its two boundaries, whose grains could part and slide, and then between perfect crystals as the clean one was. The guests are an ordered array, and not a random one. The dilute guest had no moment over 0.1 μB, so no cell has spin.", "tests": "On 15 ordered grain boundaries in 11 conductors, 25 Å of each crystal in the slab changed the resistance by at most 0.5%. Relaxing a region about 10 Å thicker around each of those boundaries changed its resistance by at most 2%. As a second code, SIESTA with TBtrans repeated 200 of our smaller ordered boundaries in PBEsol, on the same structures and by the same formula. Of those, 95 had a guest, and 183 were drawn at random. It gave no result on 2 more. Our DFT code's whole resistance differed from SIESTA's by a median 1.3%, and by at most 20%. In seven null tests, in which the guest was the host's own atom in a shaken supercell, the resistance came within 1.5% of the clean boundary's, and our margin for a real change is twice that. Without the refined run, what the guests add in the main method moved by a median 0.2% of the clean boundary's resistance, and by at most 3%, in 51 cells of 19 cases. A null test at copper's coherent twin was then 3.6% off, so without that run the margin is 7% at a boundary that reflects under a tenth.", "lab_check": "We found no usable measurement of what a known amount of an impurity adds to a boundary's resistance. On elemental metals' clean boundaries this method missed its lab check, as in earlier studies, since real polycrystals resisted up to several times as much.", "the_dilute_site": {"about": "In r²SCAN, PBEsol and RPBE, on r²SCAN's structures, scaled to each method's lattice, at a fixed length and at 0 K. A negative energy favours the boundary over the guest's lowest such site in the bulk. In 20 tests, twice the area moved such an energy by about 0.04 eV on average (3 to 6% of the mean size), and by 0.2 eV at most. The lab check above isn't of these energies.", "sort": "in place of Al", "distance_from_the_boundary's_plane_A": 0.51, "segregation_energy_eV": {"r²SCAN": -0.13, "PBEsol": -0.08, "RPBE": -0.13}}, "by_coverage": [{"guests_per_nm2": 1.36, "guests'_spacing_along_their_rows_and_between_those_A": [8.6, 8.6], "doubts": ["Some of these results are doubtful; see the notes after them."], "results": {"r²SCAN": {"specific_resistance_fOhm_m2": 0.856, "conductance_per_fOhm_m2": 0.5438, "perfect_crystal's_ballistic_conductance_per_fOhm_m2": 1.02, "percent_of_channels_reflected": 46.6, "program's_estimate_of_the_k_sum's_error_in_the_conductance_percent": 0.7}, "PBEsol": {"specific_resistance_fOhm_m2": 0.823, "conductance_per_fOhm_m2": 0.5555, "perfect_crystal's_ballistic_conductance_per_fOhm_m2": 1.02, "percent_of_channels_reflected": 45.7, "program's_estimate_of_the_k_sum's_error_in_the_conductance_percent": 0.7}, "LAK": {"specific_resistance_fOhm_m2": 0.896, "conductance_per_fOhm_m2": 0.5315, "perfect_crystal's_ballistic_conductance_per_fOhm_m2": 1.01, "percent_of_channels_reflected": 47.6, "program's_estimate_of_the_k_sum's_error_in_the_conductance_percent": 0.7}}, "clean_boundary's_specific_resistance_fOhm_m2": {"r²SCAN": 0.817, "PBEsol": 0.783, "LAK": 0.851}, "added_resistance_fOhm_m2": {"r²SCAN": 0.039, "PBEsol": 0.04, "LAK": 0.045}, "added_as_percent_of_the_clean": {"r²SCAN": 5, "PBEsol": 5, "LAK": 5}, "agreement": "All 3 methods with a value have it raise the resistance, by 5%.", "in_r²SCAN": {"guest's_neighbours_within_1.25_times_its_shortest_bonds_A": {"Ni": [2.5, 2.5, 2.51, 2.51, 2.74, 2.74], "Al": [2.75, 2.75, 2.82, 2.82, 2.82, 2.82, 3.09]}, "widening_over_the_clean_boundary_A": -0.02, "grains'_slide_from_the_start_A": 0.02, "largest_change_in_a_distance_under_3.5_A_from_the_start_A": 0.01, "guest's_Bader_charge_e": -0.18}, "notes_on_the_results": {"doubts": ["In r²SCAN and PBEsol and LAK this cell or the clean one lacks the second, refined self-consistent run, so their difference is less sure."]}}, {"guests_per_nm2": 2.73, "guests'_spacing_along_their_rows_and_between_those_A": [5.7, 6.4], "doubts": ["Some of these results are doubtful; see the notes after them."], "results": {"r²SCAN": {"specific_resistance_fOhm_m2": 0.917, "conductance_per_fOhm_m2": 0.5264, "perfect_crystal's_ballistic_conductance_per_fOhm_m2": 1.02, "percent_of_channels_reflected": 48.3, "program's_estimate_of_the_k_sum's_error_in_the_conductance_percent": 0.7}, "PBEsol": {"specific_resistance_fOhm_m2": 0.891, "conductance_per_fOhm_m2": 0.5351, "perfect_crystal's_ballistic_conductance_per_fOhm_m2": 1.02, "percent_of_channels_reflected": 47.7, "program's_estimate_of_the_k_sum's_error_in_the_conductance_percent": 0.7}, "LAK": {"specific_resistance_fOhm_m2": 0.952, "conductance_per_fOhm_m2": 0.5157, "perfect_crystal's_ballistic_conductance_per_fOhm_m2": 1.01, "percent_of_channels_reflected": 49.1, "program's_estimate_of_the_k_sum's_error_in_the_conductance_percent": 0.7}}, "clean_boundary's_specific_resistance_fOhm_m2": {"r²SCAN": 0.817, "PBEsol": 0.783, "LAK": 0.851}, "added_resistance_fOhm_m2": {"r²SCAN": 0.1, "PBEsol": 0.108, "LAK": 0.101}, "added_as_percent_of_the_clean": {"r²SCAN": 12, "PBEsol": 14, "LAK": 12}, "agreement": "All 3 methods with a value have it raise the resistance, by 12% to 14%.", "in_r²SCAN": {"guest's_neighbours_within_1.25_times_its_shortest_bonds_A": {"Ni": [2.5, 2.5, 2.51, 2.51, 2.74, 2.74], "Al": [2.74, 2.74, 2.81, 2.81, 2.88, 2.88, 3.09]}, "widening_over_the_clean_boundary_A": -0.04, "grains'_slide_from_the_start_A": 0.02, "largest_change_in_a_distance_under_3.5_A_from_the_start_A": 0.1, "guest's_Bader_charge_e": -0.18}, "notes_on_the_results": {"doubts": ["In r²SCAN and PBEsol and LAK this cell or the clean one lacks the second, refined self-consistent run, so their difference is less sure."]}}, {"guests_per_nm2": 5.45, "guests'_spacing_along_their_rows_and_between_those_A": [2.9, 6.4], "doubts": ["Some of these results are doubtful; see the notes after them."], "results": {"r²SCAN": {"specific_resistance_fOhm_m2": 0.968, "conductance_per_fOhm_m2": 0.5126, "perfect_crystal's_ballistic_conductance_per_fOhm_m2": 1.02, "percent_of_channels_reflected": 49.6, "program's_estimate_of_the_k_sum's_error_in_the_conductance_percent": 0.6}, "PBEsol": {"specific_resistance_fOhm_m2": 0.942, "conductance_per_fOhm_m2": 0.5208, "perfect_crystal's_ballistic_conductance_per_fOhm_m2": 1.02, "percent_of_channels_reflected": 49.1, "program's_estimate_of_the_k_sum's_error_in_the_conductance_percent": 0.6}, "LAK": {"specific_resistance_fOhm_m2": 1.01, "conductance_per_fOhm_m2": 0.501, "perfect_crystal's_ballistic_conductance_per_fOhm_m2": 1.01, "percent_of_channels_reflected": 50.6, "program's_estimate_of_the_k_sum's_error_in_the_conductance_percent": 0.7}}, "clean_boundary's_specific_resistance_fOhm_m2": {"r²SCAN": 0.817, "PBEsol": 0.783, "LAK": 0.851}, "added_resistance_fOhm_m2": {"r²SCAN": 0.15, "PBEsol": 0.159, "LAK": 0.159}, "added_as_percent_of_the_clean": {"r²SCAN": 18, "PBEsol": 20, "LAK": 19}, "agreement": "All 3 methods with a value have it raise the resistance, by 18% to 20%.", "in_r²SCAN": {"guest's_neighbours_within_1.25_times_its_shortest_bonds_A": {"Ni": [2.52, 2.52, 2.54, 2.54, 2.66, 2.66], "Al": [2.73, 2.73, 2.78, 2.79, 3.08], "Cu": [2.86, 2.86]}, "widening_over_the_clean_boundary_A": -0.1, "grains'_slide_from_the_start_A": 0.1, "largest_change_in_a_distance_under_3.5_A_from_the_start_A": 0.09, "guest's_Bader_charge_e": -0.15}, "notes_on_the_results": {"doubts": ["In r²SCAN and PBEsol and LAK this cell or the clean one lacks the second, refined self-consistent run, so their difference is less sure."]}}], "the_boundary": {"about": "In r²SCAN, for the clean boundary in the periodic bicrystal. A bond joins unlike atoms within 3.1 Å. An atom is disturbed if its neighbours lie, as a root mean square, over a tenth of the shortest bond from their places in either grain.", "lattice_constants_A": [2.864, 2.864, 2.864], "energy_J_m2": 1.189, "excess_volume_A3_per_A2": 0.34, "repeat's_area_A2": 18.3, "the_boundary's_plane_is": "no mirror or glide plane", "disturbed_atoms_per_nm2": 43.6, "net_bonds_missing_per_nm2": 27.3, "shortest_distances_A": {"bicrystal": {"Al–Al": 2.8, "Al–Ni": 2.37, "Ni–Ni": 2.48}, "bulk": {"Al–Al": 2.86, "Al–Ni": 2.48, "Ni–Ni": 2.86}}}, "structure_at_5.45_guests_per_nm2": {"guest's_place_among_the_atoms_between_counted_from_0": 14, "repeat_in_the_plane_A": [[2.8638, 0.0, 0.0], [0.0, 6.4036, 0.0]], "lower_crystal": {"fills_the_heights_below_A": 4.281, "vectors_A": [[2.8638, 0.0, 0.0], [0.0, 6.4036, 0.0], [0.0, -2.5614, 1.2807]], "atoms_A": [["Ni", -0.718, 4.916, 5.242], ["Al", 0.714, 4.275, 7.163]]}, "atoms_between_A": [["Al", 0.714, 2.999, 4.603], ["Ni", 2.146, 4.924, 5.239], ["Al", 0.714, 0.44, 5.897], ["Ni", 2.146, 2.369, 6.519], ["Al", 0.714, 4.3, 7.165], ["Ni", 2.146, 6.218, 7.847], ["Al", 0.714, 1.738, 8.435], ["Ni", 2.146, 3.673, 9.082], ["Al", 0.714, 5.552, 9.778], ["Ni", 2.146, 1.077, 10.339], ["Al", 0.714, 3.018, 10.967], ["Ni", 2.146, 4.865, 11.735], ["Al", 0.715, 0.434, 12.264], ["Ni", 2.147, 2.338, 12.733], ["Cu", 0.715, 4.108, 13.851], ["Ni", 2.147, 6.177, 14.023], ["Al", 2.148, 2.133, 15.068], ["Ni", 0.716, 0.353, 15.938], ["Al", 2.148, 4.777, 16.144], ["Ni", 0.716, 2.9, 16.973], ["Al", 2.148, 0.973, 17.718], ["Ni", 0.716, 5.378, 18.218], ["Al", 2.148, 3.519, 18.902], ["Ni", 0.716, 1.619, 19.593], ["Al", 2.148, 6.077, 20.177], ["Ni", 0.716, 4.179, 20.815], ["Al", 2.148, 2.253, 21.494], ["Ni", 0.716, 0.317, 22.106], ["Al", 2.148, 4.805, 22.753], ["Ni", 0.716, 2.885, 23.412], ["Al", 2.148, 0.959, 24.034], ["Ni", 0.716, 5.444, 24.685]], "upper_crystal": {"fills_the_heights_above_A": 25.002, "vectors_A": [[-2.8638, 0.0, 0.0], [0.0, -6.4036, 0.0], [0.0, 2.5614, 1.2807]], "atoms_A": [["Ni", 3.58, 1.601, 19.559], ["Al", 2.148, 2.241, 21.48]]}}, "run_times": ["r²SCAN relaxation between two leads, in our DFT code (54 atoms): 8 s on one H200.", "r²SCAN relaxation of a bicrystal and its third vector, in our DFT code (176 atoms): 13 s on one H100.", "r²SCAN relaxation of a bicrystal and its third vector, in our DFT code, 3 runs (88 to 176 atoms): 36 to 176 s each on 32 vCPUs (AMD EPYC, Intel Xeon).", "r²SCAN relaxation between two leads, in our DFT code, 2 runs (54 to 216 atoms): 10 to 20 s each on one H100.", "r²SCAN transmission in our DFT code, 3 runs (78 to 312 atoms): 57 to 305 s each on one H100.", "PBEsol transmission in our DFT code, 3 runs (78 to 312 atoms): 53 to 233 s each on one H100.", "LAK transmission in our DFT code, 4 runs (78 to 312 atoms): 55 to 886 s each on one H100.", "r²SCAN transmission in our DFT code (78 atoms): 603 s on 32 vCPUs (AMD EPYC 9755).", "PBEsol transmission in our DFT code (78 atoms): 381 s on 32 vCPUs (Intel Xeon).", "r²SCAN relaxation between two leads, in our DFT code (108 atoms): 300 s on 32 vCPUs (Intel Xeon).", "r²SCAN relaxation of a bicrystal and its third vector, in our DFT code, 2 runs (44 atoms): 28 to 118 s each on 16 vCPUs (Intel Xeon, Intel Xeon 6975P-C)."]}